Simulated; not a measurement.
{"formula": "Ag4HfTe4", "space_group": "I-42m", "property": "spin–orbit splittings at the band edges", "method": {"name": "r²SCAN with spin–orbit coupling", "program": "dft", "known_error": "In our tests on 11 semiconductors with no atom heavier than tellurium, r²SCAN's split-off energies were typically 5% under the measured ones (in Carrier and Wei, arXiv:cond-mat/0403409), while its gaps are usually too narrow, and its spin splittings have had only one test against measurement (Sakano et al., arXiv:1205.3005)."}, "notes": ["The bands, and so the gap, were made self-consistent with spin–orbit coupling, with no atom moved.", "Coordinates of k are in the reciprocal axes of the conventional cell.", "The remaining notes are on the crystal's structure and ground state.", "r²SCAN+rVV10 puts Cu's and Ag's filled d levels too high, so such a compound's gap is typically 0.6 to 1.1 eV too narrow, and can close.", "With spin–orbit coupling a gap in r²SCAN+rVV10 is usually too narrow, so it needn't be nearer the real one than the gap without."], "values": {"r²SCAN_gap_without_the_coupling_eV": 1.89, "r²SCAN_gap_with_the_coupling_eV": 1.76, "valence_top_at": "near k = (0.45, 0.45, 0)", "conduction_bottom_at": "near k = (0.18, 0.17, 1)", "valence_spin_splitting_meV": 160, "valence_spin_splitting_coefficient_α_eV_Å": 1.1, "conduction_spin_splitting_meV": 43}, "structure": {"cell": {"a": 6.438, "c": 12.875}, "sites": [["Ag", "4c", 0, 0.5, 0], ["Ag", "4e", 0, 0, 0.2443], ["Hf", "2a", 0, 0, 0], ["Te", "8i", 0.2494, 0.2494, 0.1236]], "relaxed_in": "r²SCAN+rVV10", "starting_structure": "a calculated one from the Alexandria database"}, "ground_state": {"method": "r²SCAN+rVV10", "program": "dft", "energy_above_hull_meV_per_atom": 60, "magnetic_order": "none"}, "notes_on_the_results": {"notes": ["Without the coupling, neither edge is a threefold level that lies clear of the other bands, so no split-off energy is given.", "Spins at the valence edge: the band's two branches lie 159 meV apart. The edge lies 0.072 Å⁻¹ from the zone-boundary point k = (0.5, 0.5, 0), where time reversal makes them meet, and 37 meV higher than the band there. Near that point they part by 2αk, with a linear coefficient α of 1.12 eV Å along [1 1 0] and next to nothing across it. The spins keep mostly to one axis, along [1 −1 0]. Their component along it makes up 100% of their squared length, with each direction of k weighted by its splitting squared. The points that are equivalent to it, or nearly, have other axes, and over them all the share is 50%. Rashba's pattern makes up 49% of the spins' squared length, with the same weights.", "Spins at the conduction edge: the band's two branches lie 43 meV apart. The edge is a valley away from the k-points at which time reversal makes them meet, so it has no linear coefficient. Of such points the band comes nearest to the edge at the zone-boundary point k = (0, 0, 1), 42 meV higher, near which its branches part by 2αk, with α of 0.59 eV Å across [0 0 1] and next to nothing along it."]}, "run_times": {"this_property": ["r²SCAN single point, 2 runs (9 atoms): 9 s (32 k-points) and 25 s (147 k-points) on 4 vCPUs (AMD EPYC).", "r²SCAN single point with band energies, 3 runs (9 atoms, 32 k-points): from 15 s (bands at 12 k-points) to 23 s (bands at 37 k-points) on 4 vCPUs (AMD EPYC), summing to 55 s.", "r²SCAN+SOC single point with band energies (9 atoms, 32 k-points, with a search for the band edges over many further k-points): 57 s on 16 vCPUs (AMD EPYC).", "Together these used 21 vCPU-minutes."]}}